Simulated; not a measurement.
{"formula": "C6H4Cl3NO2S", "space_group": "P2_1/c", "property": "Bader charges", "method": {"name": "r²SCAN+rVV10, with Bader's analysis of the density", "program": "our DFT code", "known_error": "In our tests on over 100 crystals, our DFT code's and VASP's mean charges of an element differed by 0.01 e in the median, and by about 0.3 e at most, in perchlorates, where our DFT code's match a calculation with all the electrons."}, "notes": ["Sites are numbered by element in the order of the structure's list, and are given only where an element's atoms differ by 0.05 e or more.", "A Bader charge is not an oxidation state: in a salt it's usually smaller, and in an alloy it also counts how the atoms share the space.", "Our own script averages the atoms' charges, and gives any maximum of the density on a bond between two like atoms of a non-metal or metalloid to those atoms.", "The remaining notes are on the crystal's structure and ground state.", "In a crystal of molecules, the gap in r²SCAN+rVV10 was typically 35 to 45% narrower than by G₀W₀ in our tests."], "structure": {"cell": {"a": 6.621, "b": 15.682, "c": 10.142, "beta": 119.93}, "sites": [["C", "4e", 0.0411, 0.0247, 0.208], ["C", "4e", 0.0577, 0.1123, 0.2363], ["C", "4e", 0.1287, 0.5314, 0.8295], ["C", "4e", 0.1562, 0.1449, 0.3834], ["C", "4e", 0.2312, 0.0016, 0.4765], ["C", "4e", 0.2444, 0.0887, 0.5047], ["H", "4e", 0.0362, 0.5003, 0.4066], ["H", "4e", 0.1188, 0.5995, 0.8107], ["H", "4e", 0.1648, 0.213, 0.4022], ["H", "4e", 0.3214, 0.1122, 0.62], ["O", "4e", 0.0489, 0.2329, 0.6387], ["O", "4e", 0.0395, 0.6461, 0.5422], ["N", "4e", 0.3481, 0.6992, 0.4866], ["S", "4e", 0.0437, 0.6837, 0.4148], ["Cl", "4e", 0.3455, 0.5678, 0.1286], ["Cl", "4e", 0.3885, 0.7377, 0.3399], ["Cl", "4e", 0.4979, 0.6028, 0.5554]], "relaxed_in": "r²SCAN+rVV10", "starting_structure": "a measured one from the Crystallography Open Database"}, "values": {"mean_charges_e": {"C": -0.01, "H": 0.11, "O": -1.35, "N": -0.53, "S": 2.89, "Cl": -0.02}, "charges_of_unlike_sites_e": {"C1": 0.01, "C2": -0.21, "C3": 0.04, "C4": 0.02, "C5": 0.04, "C6": 0.05, "Cl1": -0.22, "Cl2": 0.09, "Cl3": 0.07}, "mean_basin_volumes_Å3": {"C": 10.4, "H": 5.9, "O": 18.3, "N": 12.0, "S": 6.4, "Cl": 28.6}}, "ground_state": {"method": "r²SCAN+rVV10", "program": "our DFT code", "energy_above_hull_meV_per_atom": 414, "magnetic_order": "none"}, "notes_on_the_results": {"notes": ["The remaining notes are on the crystal's structure and ground state.", "Its volume ends 8% smaller than in the measured structure from which it began. The calculation leaves out thermal and zero-point expansion."]}, "run_times": {"this_property": ["Our DFT code, r²SCAN+rVV10 single point with Bader charges (68 atoms, 48 k-points): 63 s on 16 vCPUs (Intel Xeon)."]}}